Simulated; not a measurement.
{"film": "CoAl", "face": "CoAl(110)", "precursor": "Co(iPr-dad)2", "co_reactants": ["Al(CH3CH(CH2)CH3)3"], "abbreviations": {"CH3CH(CH2)CH3": "isobutyl, C4H9", "iPr-dad": "1,4-diisopropyl-1,4-diazabutadiene, C8H16N2"}, "about": "A calculated cycle of thermal atomic layer deposition (ALD), in growth on one face of the film itself, so it says nothing of nucleation on another material. Its values are calculated, and use a measurement only where they say so. The precursor and the process may never have been tried, and volatility wasn't calculated. * marks an adsorbed species, (g) a gas and (s) a solid. Formulas show which atoms are joined, and no multiple bonds.", "caveat": "In rev-vdW-DF2's tests of this slab with Cl, CO and an adatom, a finer k-mesh than the energies' moved an energy of adsorption by up to 0.02 eV (0.8%), a wider cell (where the site was the same) by 0.006 eV (0.3%), and more held layers by 0.04 eV (1.9%), where the percentages are of those energies' mean size. The clean slab has no moment in rev-vdW-DF2, but r²SCAN+rVV10 has a magnetic state that is 41 meV an atom lower, which isn't used.", "series": ["Thermal ALD on CoAl(110) with Al(CH3CH(CH2)CH3)3, in which the metal's precursor changes", "Thermal ALD on CoAl(110) from Co(iPr-dad)2, in which the co-reactant changes", "Thermal ALD from Co(iPr-dad)2 and Al(CH3CH(CH2)CH3)3, in which the film or its face changes"], "conditions": "Co(iPr-dad)2 at 10 Pa for 2 s, then Al(CH3CH(CH2)CH3)3 at 100 Pa for 10 s, each followed by 5 s in vacuum.", "method": {"slab": "The slab was cut from the crystal at rev-vdW-DF2's lattice (a = 2.839 Å), and is 6.2 Å thick, with its lowest 50% of atoms held and Al and Co outermost. It's the face that NiAl and RhAl have lowest in rev-vdW-DF2, and its surface energy is 5% above that of CoAl's own lowest, (210), at the middle of the film's range of chemical potentials.", "dft": "Plane-wave PAW DFT in our DFT code. Each adsorbed fragment and each step was calculated alone on a slab about 11 to 14 Å wide. Learned potentials proposed poses and paths, and rev-vdW-DF2 gave the structures and the adsorbates' harmonic vibrations. r²SCAN+rVV10, optB88-vdW and RPBE are single points on those. optB88-vdW is close kin to rev-vdW-DF2, so their agreement shows little. RPBE has no dispersion, and can leave a molecule unbound on those structures, which acts as a false barrier to its landing, so its kinetics means little for bulky precursors. r²SCAN+rVV10 would make this slab a magnet, so for states with a moment it ran without spin, and rev-vdW-DF2's change with spin was added. ", "network": "The steps were listed by rule: the loss of each ligand, the scissions of small fragments, chosen transfers of H and of ligands, and the ways to volatile products. A step outside that list may be faster. A metal complex or silane that any of our cycles doses is taken only in the pose in which it lands, even where a step makes it on the face. Some have a form that is lower by 0.2 to about 2 eV, so such a step can be far too slow. A larger ligand breaks down only by the one or two routes that a rough search with the learned potential PET-MAD found easiest, and takes H in one order. That choice matters: for one Ru precursor, adding other cycles' carbon fragments cut the growth 7 to 600 times, and the precursor's own deposition thousands of times. The co-reactant by itself runs on all this cycle's steps, which depend on the precursor's ligands, so its own deposit, and whether growth counts as self-limited, can differ greatly between cycles on one face.", "rates": "Harmonic transition-state theory, on the adsorbates' own modes less a saddle's lowest, with those under 50 cm⁻¹ raised to that, and ideal gases with their full entropy. There's no tunnelling, and equivalent paths count once. Diffusion and a molecule's landing in its adsorbed state are assumed to have no barrier. An atom joins or leaves a solid, with no barrier, as a bare adatom. On a flat face a lone one usually lies well above the solid, so the last ligand may leave more easily at a real step or island. A metal atom can also do so with one of the face's O, as at a kink, and in a further run with one halogen. Either can give etching, which may or may not be real. Where DFT's layers of a compound film's own elements, or of Al or Zn, gather into islands, atoms also pass straight between those and the solids, which can speed etching as well as growth, though a step's values are a lone adatom's. Other atoms first have to leave theirs.", "simulation": "Our own mean-field rate equations, with 15 sites a nm² and nothing fitted to measurements, ran from the clean face for up to 100 cycles. Residues can go on building up for thousands, so even a growth that isn't marked as still changing may later fall, or stop. By-products never return, one with a metal, Si or B but no C or H leaves no faster than its vapour pressure in that functional allows (where it isn't also a reactant, and the calculated solids and 100 Pa of O2 can make it up; RPBE's is often many powers of ten above the others', and can give false etching), and the face keeps its structure. In a cycle, residues stay on top and block the face, and a solid that their chemical potentials favour is only noted. The precursor was also run by itself, on the steps that all its cycles on this face share, and once more with its metal's carbides, nitrides, oxides and phosphides free to grow and one atomic layer of the film within reach. Any carbon of its own can also become graphite, with no barrier, in a third such run, and in no other. In those three its own O, and its N except on a nitride, are crowded as its other fragments are. No other solid has a surface of its own, so the model can miss the growth of an oxide that ends a real window. The cycles ended sooner only where they repeated exactly, or were very slow to integrate. Any others are marked as still changing if their deposit varied by over 5% plus 0.005 atoms a nm² in the last 30, unless they swing. A swing's mean can depend on the time steps. The metal and each calculated compound of the film's two elements can grow, with no barrier to nucleation or to mixing, though a bare metal atom reaches a compound only through its pure solid, and one atomic layer of the earlier film can react in each cycle, or in the whole of a reactant's run by itself. Many windows rest on that depth. Bare foreign adatoms that are under 1e-20 a site name no solid, unless the face also holds islands of them, or bare carbon chains.", "crowding": "A fragment's binding weakens as in DFT's layers of it, or of one with the same two or more atoms other than H, and steeply beyond the densest, which a small cell can make too sharp for a large ligand. Any other, and NH3, is raised by the layer's spreading pressure times its van der Waals footprint, and if it's volatile by at most its binding. Any attraction in DFT's layers is left out, unless single atoms gather into islands. A gas with a calculated vapour pressure counts as volatile above 1e-4 Pa, a sharp switch that can itself start or stop the growth. Only this cycle's own layers lend their curves, so another cycle on this face may crowd the same fragment differently. A molecule that may lie on top of the layer takes almost no room, so one that evaporates slowly can pile up past a layer. A metal complex's saddle is raised as its reactants are, and any other by the mean of its two sides. There are no hydrogen bonds between unlike species, so NH3 and H2O are hindered too much. In 5678 of our rev-vdW-DF2 calculations of a fragment or a saddle in a layer of another, made after this rule was chosen, the mean rise was 0.52 eV, and 0.80 eV by this rule, whose mean error was 0.50 eV (77% of the rises' mean size). 40% of those layers were of O, CO, Cl or F, and 75% on pure metals. A full layer can jam, since a step's products need their whole size in it, which can give a false lack of growth. Growth can be very sensitive to those sizes: making one residue 7% smaller cut one cycle's a hundredfold, and giving fragments that differ only in H their own sizes, in place of one, moved some onsets by over 200 K, in several functionals alike. The model also assumes that H crowds only H, that bare metal atoms crowd only each other, that a co-reactant's own O, N, halogen, Si, B, Al or Zn species crowd only each other (but for O beside a halide or oxide precursor), and that all the rest crowd each other. In DFT's layers those groups do crowd each other. The assumption stands in for a real layer's defects and for reactions on top of it, so the groups' amounts can add up to more than a real face holds. One further run has a single group. Where a layer was calculated in two cells, and its lone fragment binds more strongly in the wider one than in the narrower, that gain is left out, as is any smaller repulsion."}, "checks_against_measurements": ["This model missed our pass mark against published processes (70% of each outcome right, and temperatures within 50 K, better than guessing their median and 75% in order). So did an earlier version, whose cases guided its changes. It ran at its own doses, on flat faces, and is fitted to no case, but wasn't built blind to any. Growth counted, self-limited or not, at any temperature that the paper tried, unless one foreign solid stayed favoured. The figures are rev-vdW-DF2's. Its new cases are too few for a pass. Of 6 processes that grew the metal, it grew it in 3, but all of those are just old cases with one more dose. In 6 that grew an oxide or a nitride, it grew no metal, but nothing else either. For 7 precursors, its temperatures of decomposition were a mean 219 K from the published ones (42% of the absolute temperature; +162 K with its sign), or 120 K (23%; +40 K) if their carbon can become graphite, against 85 K for guessing their median. Many of the published ones are only upper bounds, and one is disputed. On the old cases, which are no test of the changes, it grew the metal in 19 of the 24 that did (RPBE in 4, and rev-vdW-DF2 in 2 if every adsorbate crowds every other), and wrongly in 3 of the 11 that didn't. It was off by 78 K (16%; +58 K) in 18 lowest reported temperatures of growth, against 47 K for guessing, and by 267 K (50%; +255 K) in 8 of decomposition, or 126 K (24%; +37 K) with graphite, against 86 K. Temperatures outside 50 to 650 °C count as those ends, and without graphite 9 of the 15 precursors didn't decompose below 650 °C. Most of the processes that grew the metal burn the ligands of Ru, Rh or Ir, and none confirms the model's growth from a chloride, or of a silicide or an aluminide.", "Against the tabulated enthalpies of 26 whole reactions of 12 precursors (halides, carbonyls and RuO₄), for each molecule of precursor, the mean absolute error was 1.57 eV (47% of the mean size) in rev-vdW-DF2, 1.59 (47%) in r²SCAN+rVV10, 1.94 (57%) in optB88-vdW and 1.76 (52%) in RPBE. Every one was too far uphill in every method, so the methods' spread doesn't show this error. VASP repeated three of them in all but RPBE, and was a further 0.05 to 0.36 eV uphill (2% to 13% of the error). In rev-vdW-DF2, 93 differences between them of over 0.3 eV (5.1 on average) were 15% off, and 95% had the right sign. So rev-vdW-DF2 missed our pass mark (0.5 eV and 15%). For 3 that burn two precursors' ligands, the mean absolute error was 5.53 eV (8.9% of the mean size) in rev-vdW-DF2, 4.46 (7.1%) in r²SCAN+rVV10, 5.67 (9.1%) in optB88-vdW and 4.88 (7.8%) in RPBE. So rev-vdW-DF2 missed our pass mark (the same).", "Against 15 barriers of small molecules on Ru, Rh, Ir and NiAl, derived from measurements (three are those of functionals that match molecular beams, one of them RPBE), the mean absolute error was 0.41 eV (46% of the mean size) in rev-vdW-DF2, 0.50 (55%) in r²SCAN+rVV10, 0.35 (39%) in optB88-vdW and 0.16 (18%) in RPBE. On average rev-vdW-DF2 put the 7 from the gas 0.56 eV (77%) too low, the 5 splittings on the surface 0.29 eV (31%) too low and the 3 recombinations 0.28 eV (22%) too high. In rev-vdW-DF2, 29 differences between them of over 0.2 eV (0.87 on average) were 58% off, and 86% had the right sign. So rev-vdW-DF2 missed our pass mark (0.2 eV and 25%, with differences under 50% off and 85% right in sign). RPBE met it. Trends between faces are barely tested. No measured case had a halogen, a precursor or a large ligand, or was on Mo or a silicide.", "Against 9 binding energies of H, O and small molecules on Ru, Rh and Ir, derived from measurements, the mean absolute error was 0.33 eV (29% of the mean size) in rev-vdW-DF2, 0.49 (43%) in r²SCAN+rVV10, 0.33 (29%) in optB88-vdW and 0.29 (25%) in RPBE. In rev-vdW-DF2, all of them were too strong. RPBE's error is mostly that of NH₃ and two alkanes, which it binds too weakly or not at all. In rev-vdW-DF2, 7 differences between them of over 0.2 eV (0.61 on average) were 25% off, and 100% had the right sign. So rev-vdW-DF2 missed our pass mark (0.2 eV and 25%, with differences under 50% off and 85% right in sign). Trends between faces are barely tested. No measured case had a halogen, a precursor or a large ligand, or was on Mo or a compound."], "this_network": {"fragments": 78, "steps": {"with a saddle": 108, "with no saddle on their lowest proposed path": 1, "with an estimated top": 1}, "layers": 15}, "how_steps_are_given": "Each functional's list is the reaction energy and the barrier (electronic, in eV), and log10 of the rate constant per second at 200, 300 and 400 °C. All are for the bare face, and count from reactants that lie apart, so crowding changes them. A rate is the constant times each reactant's coverage, and a landing's is for one site at its dose's pressure. The bonds and the prefactor are rev-vdW-DF2's, and the prefactor goes with the electronic barrier at 300 °C. The lists of fastest steps rank only scissions, chosen transfers and desorption, and not additions or most other reverse steps, which may be faster.", "cycle": {"simulation": "rev-vdW-DF2's at 400 °C", "outcome": "no growth of CoAl, with solid C favoured", "route": "A closed route for one unit of film, which doesn't run at any useful rate. It's pieced together from the commonest steps in any of that simulation's cycles, with a preference for taking up a co-reactant and for ordinary by-products.", "net": {"reaction": "Co(iPr-dad)2(g) + Al(CH3CH(CH2)CH3)3(g) → CoAl(s) + 3 CH3C(CH2)CH3(g) + 4 CH3CCH(g) + 4 HCN(g) + 15/2 H2(g)", "electronic energy, and free energy at 200, 300 and 400 °C with each gas at 1 bar, in eV": {"rev-vdW-DF2": [17.02, 2.66, 0.17, -2.33], "r²SCAN+rVV10": [18.99, 4.63, 2.14, -0.36], "optB88-vdW": [16.84, 2.48, -0.01, -2.51], "RPBE": [13.31, -1.05, -3.54, -6.04]}, "agreement": "The functionals disagree on the sign at 300 °C, where they differ by up to 5.68 eV, or 388% of its mean size.", "by_other_methods": {"about": "Enthalpy at 298 K, partly from measurement. The gases and the solid's free atoms are in each method, in Gaussians, with rev-vdW-DF2's vibrations. The atoms condense by their elements' measured enthalpies of sublimation (CRC Handbook, 2000), and a compound forms from its elements in rev-vdW-DF2. It has no spin–orbit coupling, whose lowering of a heavy atom would put deposition further downhill. No rate or simulation uses it. Against the tabulated enthalpies of 12 reductions of gaseous halides and oxides by H₂, the mean absolute error was 0.46 eV (20% of the mean size) in ωB97M-V, 0.55 (23%) in ωB97M(2) and 0.35 (15%) in CCSD(T). So ωB97M-V missed our pass mark (0.5 eV and 15%). On the 26 reactions by which the slabs' methods were checked, the mean absolute error was 0.72 eV (21% of the mean size) in ωB97M-V, 0.85 (25%) in ωB97M(2) and 0.32 (9.4%) in CCSD(T). On the 3 that burn ligands, the mean absolute error was 1.68 eV (2.7% of the mean size) in ωB97M-V, 1.68 (2.7%) in ωB97M(2) and 0.32 (2.1%) in CCSD(T) (on the 1 that gave a value). No scored case had Rh or Ir. The double hybrid ωB97M(2) can break down on Ni and Co complexes: it gives 4.0 eV for Ni(CO)4 → Ni + 4 CO, over twice CCSD(T)'s 1.9. No scored case had Co.", "enthalpy_at_25_°C_eV": {"ωB97M-V": 14.63, "ωB97M(2)": 14.52}}}, "doses": [{"dose": "Co(iPr-dad)2", "sum": "Co(iPr-dad)2(g) + Al* → CoAl(s) + 4 HCN(g) + 4 CCC* + 15/2 H2(g) + 13 H*", "steps": [{"step": "Co(iPr-dad)2(g) → Co(iPr-dad)2*", "rev-vdW-DF2": [-2.33, 0.0, 3.6, 3.6, 3.6], "r²SCAN+rVV10": [-2.47, 0.0, 3.6, 3.6, 3.6], "optB88-vdW": [-2.32, 0.0, 3.6, 3.6, 3.6], "RPBE": [1.42, 1.42, -21.8, -19.1, -17.1]}, {"step": "Co(iPr-dad)2* → Co(CH3CH(CH3)NCHCHNC(CH3)CH3)(iPr-dad)* + H*", "rev-vdW-DF2": [-1.91, 0.41, 10.1, 10.6, 11.0], "r²SCAN+rVV10": [-1.88, 0.56, 8.5, 9.3, 9.9], "optB88-vdW": [-1.72, 0.46, 9.5, 10.2, 10.6], "RPBE": [-1.75, 0.22, 12.1, 12.3, 12.5], "bonds_at_the_saddle": "C–H 1.57 Å", "log10_prefactor": 14.2}, {"step": "Co(CH3CH(CH3)NCHCHNC(CH3)CH3)(iPr-dad)* → Co(iPr-dad)* + CH3CH(CH3)NCHCHNC(CH3)CH3*", "rev-vdW-DF2": [-0.4, 1.08, 1.9, 3.9, 5.3], "r²SCAN+rVV10": [2.1, 4.1, 5.4], "optB88-vdW": [-0.24, 0.96, 3.2, 4.9, 6.2], "RPBE": [-0.65, 0.57, 7.3, 8.3, 9.1], "bonds_at_the_saddle": "Co–N 2.74 Å", "log10_prefactor": 13.4}, {"step": "Co(iPr-dad)* → Co(CH3CH(CH3)NCHCHNC(CH3)CH3)* + H*", "rev-vdW-DF2": [-0.33, 0.12, 12.5, 12.6, 12.6], "r²SCAN+rVV10": [-0.38, 0.09, 12.7, 12.8, 12.8], "optB88-vdW": [-0.3, 0.15, 12.2, 12.3, 12.4], "RPBE": [-0.41, 0.2, 11.6, 11.8, 12.0], "bonds_at_the_saddle": "C–H 1.57 Å", "log10_prefactor": 13.6}, {"step": "Co(CH3CH(CH3)NCHCHNC(CH3)CH3)* → Co* + CH3CH(CH3)NCHCHNC(CH3)CH3*", "rev-vdW-DF2": [-0.3, 1.08, 1.7, 3.6, 5.0], "r²SCAN+rVV10": [-0.03, -0.5, 1.8, 3.4], "optB88-vdW": [-0.23, 1.02, 2.2, 4.1, 5.4], "RPBE": [-0.1, 1.16, 0.7, 2.8, 4.3], "bonds_at_the_saddle": "Co–N 2.67 Å", "log10_prefactor": 13.1}, {"step": "CH3CH(CH3)NCHCHNC(CH3)CH3* → CH3CH(CH3)NCHCHNC(CH2)CH3* + H*", "times": "2", "rev-vdW-DF2": [-0.7, 0.77, 7.0, 8.2, 9.0], "r²SCAN+rVV10": [-0.87, 0.71, 7.7, 8.8, 9.5], "optB88-vdW": [-0.6, 0.78, 7.0, 8.2, 9.0], "RPBE": [-0.46, 0.8, 6.7, 7.9, 8.8], "bonds_at_the_saddle": "C–H 1.53 Å", "log10_prefactor": 15.0}, {"step": "CH3CH(CH3)NCHCHNC(CH2)CH3* → CH3CH(CH3)NCHCHNC(CH)CH3* + H*", "times": "2", "rev-vdW-DF2": [-0.27, 0.25, 11.5, 11.9, 12.1], "r²SCAN+rVV10": [-0.28, 0.25, 11.6, 11.9, 12.1], "optB88-vdW": [-0.26, 0.28, 11.3, 11.7, 11.9], "RPBE": [-0.26, 0.28, 11.2, 11.6, 11.9], "bonds_at_the_saddle": "C–H 1.67 Å", "log10_prefactor": 14.1}, {"step": "CH3CH(CH3)NCHCHNC(CH)CH3* → CH3CH(CH3)NCCHNC(CH)CH3* + H*", "times": "2", "rev-vdW-DF2": [-0.47, 0.8, 5.8, 7.1, 8.0], "r²SCAN+rVV10": [-0.56, 0.73, 6.5, 7.7, 8.6], "optB88-vdW": [-0.42, 0.81, 5.7, 7.0, 8.0], "RPBE": [-0.47, 0.73, 6.5, 7.7, 8.5], "bonds_at_the_saddle": "C–H 1.46 Å", "log10_prefactor": 14.1}, {"step": "CH3CH(CH3)NCCHNC(CH)CH3* → CH3CH(CH3)NCCHNC(C)CH3* + H*", "times": "2", "rev-vdW-DF2": [-0.05, 0.73, 6.8, 7.9, 8.8], "r²SCAN+rVV10": [-0.08, 0.77, 6.4, 7.6, 8.5], "optB88-vdW": [0.01, 0.76, 6.5, 7.7, 8.5], "RPBE": [0.0, 0.85, 5.5, 6.8, 7.8], "bonds_at_the_saddle": "C–H 1.54 Å", "log10_prefactor": 14.3}, {"step": "CH3CH(CH3)NCCHNC(C)CH3* → CH3CH(CH3)NCCHN* + CH3CC*", "times": "2", "rev-vdW-DF2": [0.05, 0.82, 5.1, 6.6, 7.6], "r²SCAN+rVV10": [-0.24, 0.73, 6.2, 7.5, 8.4], "optB88-vdW": [0.03, 0.85, 4.9, 6.4, 7.5], "RPBE": [-0.12, 0.91, 4.2, 5.9, 7.0], "bonds_at_the_saddle": "C–N 1.79 Å", "log10_prefactor": 13.9}, {"step": "CH3CH(CH3)NCCHN* → CH3C(CH3)NCCHN* + H*", "times": "2", "rev-vdW-DF2": [-0.55, 0.79, 6.1, 7.3, 8.1], "r²SCAN+rVV10": [-0.52, 0.88, 5.2, 6.5, 7.5], "optB88-vdW": [-0.48, 0.81, 5.9, 7.1, 7.9], "RPBE": [-0.5, 1.0, 3.9, 5.5, 6.6], "bonds_at_the_saddle": "C–H 1.45 Å", "log10_prefactor": 14.2}, {"step": "CH3C(CH3)NCCHN* → CH3C(CH2)NCCHN* + H*", "times": "2", "rev-vdW-DF2": [-0.21, 0.87, 5.1, 6.5, 7.4], "r²SCAN+rVV10": [-0.38, 0.82, 5.6, 6.9, 7.7], "optB88-vdW": [-0.04, 0.94, 4.3, 5.8, 6.8], "RPBE": [0.36, 1.17, 1.9, 3.8, 5.1], "bonds_at_the_saddle": "C–H 1.52 Å", "log10_prefactor": 14.1}, {"step": "CH3C(CH2)NCCHN* → CH3C(CH)NCCHN* + H*", "times": "2", "rev-vdW-DF2": [-0.33, 0.25, 11.6, 12.0, 12.2], "r²SCAN+rVV10": [-0.44, 0.24, 11.7, 12.0, 12.2], "optB88-vdW": [-0.32, 0.28, 11.3, 11.7, 12.0], "RPBE": [-0.43, 0.27, 11.3, 11.7, 12.0], "bonds_at_the_saddle": "C–H 1.67 Å", "log10_prefactor": 14.1}, {"step": "CH3C(CH)NCCHN* → CH3C(C)NCCHN* + H*", "times": "2", "rev-vdW-DF2": [-0.3, 0.32, 11.8, 12.3, 12.6], "r²SCAN+rVV10": [-0.19, 10.4, 11.1, 11.6], "optB88-vdW": [-0.28, 0.36, 11.4, 11.9, 12.3], "RPBE": [-0.43, 0.2, 13.0, 13.1, 13.1], "bonds_at_the_saddle": "C–H 1.57 Å", "log10_prefactor": 15.1}, {"step": "CH3C(C)NCCHN* → CH3C(C)NC* + HCN*", "times": "2", "rev-vdW-DF2": [-0.44, 0.8, 3.0, 4.6], "r²SCAN+rVV10": [-0.6, 0.8, 3.1, 4.7], "optB88-vdW": [-0.35, 1.38, -0.2, 2.2, 3.9], "RPBE": [-0.53, 1.17, 2.0, 4.1, 5.5], "bonds_at_the_saddle": "C–C 1.81 Å", "log10_prefactor": 14.3}, {"step": "CH3C(C)NC* → CH3CC* + CN*", "times": "2", "rev-vdW-DF2": [-0.17, 0.79, 4.5, 5.9, 7.0], "r²SCAN+rVV10": [-0.48, 0.59, 6.5, 7.6, 8.4], "optB88-vdW": [-0.21, 0.75, 4.9, 6.3, 7.2], "RPBE": [-0.03, 0.92, 3.1, 4.8, 6.0], "bonds_at_the_saddle": "N–C 1.89 Å", "log10_prefactor": 12.8}, {"step": "CH3CC* → CH2CC* + H*", "times": "4", "rev-vdW-DF2": [0.12, 0.99, 3.4, 4.9, 6.0], "r²SCAN+rVV10": [0.1, 1.0, 3.2, 4.8, 5.9], "optB88-vdW": [0.16, 1.05, 2.7, 4.4, 5.5], "RPBE": [0.19, 1.15, 1.6, 3.5, 4.8], "bonds_at_the_saddle": "C–H 1.59 Å", "log10_prefactor": 13.6}, {"step": "CH2CC* → CHCC* + H*", "times": "4", "rev-vdW-DF2": [0.03, 0.83, 4.7, 6.0, 6.9], "r²SCAN+rVV10": [-0.09, 0.77, 5.3, 6.5, 7.3], "optB88-vdW": [0.1, 0.95, 3.4, 4.9, 6.0], "RPBE": [0.39, 1.12, 1.5, 3.3, 4.6], "bonds_at_the_saddle": "C–H 1.62 Å", "log10_prefactor": 13.2}, {"step": "CHCC* → CCC* + H*", "times": "4", "rev-vdW-DF2": [-0.13, 0.68, 7.2, 8.2, 9.0], "r²SCAN+rVV10": [-0.19, 0.71, 6.8, 7.9, 8.7], "optB88-vdW": [-0.05, 0.75, 6.4, 7.6, 8.5], "RPBE": [-0.15, 0.69, 7.1, 8.1, 8.9], "bonds_at_the_saddle": "C–H 1.68 Å", "log10_prefactor": 14.2}, {"step": "CN* + H* → HCN*", "times": "2", "rev-vdW-DF2": [0.03, 1.0, 2.5, 4.3, 5.7], "r²SCAN+rVV10": [0.03, 1.07, 1.7, 3.7, 5.1], "optB88-vdW": [0.02, 1.03, 2.2, 4.1, 5.4], "RPBE": [0.11, 0.99, 2.5, 4.4, 5.7], "bonds_at_the_saddle": "C–H 1.41 Å", "log10_prefactor": 13.1}, {"step": "HCN* → HCN(g)", "times": "4", "rev-vdW-DF2": [2.29, 2.29, -6.8, -2.6, 0.3], "r²SCAN+rVV10": [2.67, 2.67, -10.8, -5.9, -2.5], "optB88-vdW": [2.17, 2.17, -5.5, -1.6, 1.2], "RPBE": [1.47, 1.47, 1.9, 4.6, 6.4], "log10_prefactor": 17.5}, {"step": "2 H* → H2*, with no saddle by assumption", "times": "15/2", "note": "Many starts of H2* fell apart as they relaxed on the learned potential PET-MAD, so the simulation lets it split and rejoin with no saddle, beside any path that has one. DFT didn't test that.", "reaction_energy_eV": {"rev-vdW-DF2": 1.43, "r²SCAN+rVV10": 1.67, "optB88-vdW": 1.3, "RPBE": 1.2}}, {"step": "H2* → H2(g)", "times": "15/2", "rev-vdW-DF2": [0.04, 0.04, 11.6, 11.5, 11.4], "r²SCAN+rVV10": [0.04, 0.04, 11.7, 11.6, 11.5], "optB88-vdW": [0.05, 0.05, 11.5, 11.4, 11.3], "RPBE": [0.0, 0.0, 12.1, 11.9, 11.8], "log10_prefactor": 11.9}, {"step": "Co* → Co(s)", "note": "r²SCAN+rVV10's energy is left out, since the adatom's borrowed change with spin wouldn't cancel against the solid's own. That functional's simulation still uses it.", "reaction_energy_eV": {"rev-vdW-DF2": -0.96, "optB88-vdW": -0.91, "RPBE": -0.7}}, {"step": "Co(s) + Al* → CoAl(s)", "reaction_energy_eV": {"rev-vdW-DF2": -0.65, "r²SCAN+rVV10": -0.53, "optB88-vdW": -0.62, "RPBE": -0.77}}]}, {"dose": "Al(CH3CH(CH2)CH3)3", "sum": "Al(CH3CH(CH2)CH3)3(g) + 4 CCC* + 13 H* → Al* + 3 CH3C(CH2)CH3(g) + 4 CH3CCH(g)", "steps": [{"step": "Al(CH3CH(CH2)CH3)3(g) → Al(CH3CH(CH2)CH3)3*", "rev-vdW-DF2": [-1.84, 0.0, 4.8, 4.7, 4.7], "r²SCAN+rVV10": [-2.13, 0.0, 4.8, 4.7, 4.7], "optB88-vdW": [-1.87, 0.0, 4.8, 4.7, 4.7], "RPBE": [0.48, 0.48, -6.2, -5.3, -4.7]}, {"step": "Al(CH3CH(CH2)CH3)3* → Al(CH3CH(CH2)CH3)2* + CH3CH(CH2)CH3*", "note": "Its lowest proposed path had no saddle. Any further barrier is the height of a pose on that path over the lowest one.", "rev-vdW-DF2": [-0.83, 0.0, 13.0, 13.1, 13.1], "r²SCAN+rVV10": [-0.94, 0.0, 13.0, 13.1, 13.1], "optB88-vdW": [-0.76, 0.0, 13.0, 13.1, 13.1], "RPBE": [-0.82, 0.0, 12.9, 12.9, 12.8], "log10_prefactor": 13.1}, {"step": "Al(CH3CH(CH2)CH3)2* → Al(CH3CH(CH2)CH3)* + CH3CH(CH2)CH3*", "rev-vdW-DF2": [-0.32, 0.22, 10.0, 10.6, 10.9], "r²SCAN+rVV10": [-0.43, 0.24, 9.8, 10.4, 10.8], "optB88-vdW": [-0.13, 0.32, 9.0, 9.7, 10.2], "RPBE": [-0.63, 0.02, 12.2, 12.4, 12.4], "bonds_at_the_saddle": "Al–C 2.47 Å", "log10_prefactor": 12.5}, {"step": "Al(CH3CH(CH2)CH3)* → Al* + CH3CH(CH2)CH3*", "rev-vdW-DF2": [0.54, 1.3, -1.4, 0.9, 2.6], "r²SCAN+rVV10": [0.51, 1.34, -1.7, 0.6, 2.3], "optB88-vdW": [0.68, 1.41, -2.5, 0.0, 1.8], "RPBE": [1.1, 1.74, -6.1, -2.9, -0.7], "bonds_at_the_saddle": "Al–C 2.51 Å", "log10_prefactor": 12.4}, {"step": "CH3CH(CH2)CH3* → CH3C(CH2)CH3* + H*", "times": "3", "rev-vdW-DF2": [-0.64, 0.17, 11.3, 11.4, 11.5], "r²SCAN+rVV10": [-0.73, 0.14, 11.6, 11.7, 11.7], "optB88-vdW": [-0.54, 0.26, 10.3, 10.6, 10.8], "RPBE": [-0.38, 0.39, 8.9, 9.4, 9.8], "bonds_at_the_saddle": "C–H 1.47 Å", "log10_prefactor": 12.9}, {"step": "CH3C(CH2)CH3* → CH3C(CH2)CH3(g)", "times": "3", "rev-vdW-DF2": [1.22, 1.22, 5.2, 7.4, 8.9], "r²SCAN+rVV10": [1.47, 1.47, 2.5, 5.2, 7.1], "optB88-vdW": [1.1, 1.1, 6.4, 8.4, 9.8], "RPBE": [0.08, 0.08, 13.0, 13.1, 13.1], "log10_prefactor": 18.1}, {"step": "CCC* + H* → CHCC*", "times": "4", "rev-vdW-DF2": [0.13, 0.81, 4.2, 5.8, 6.8], "r²SCAN+rVV10": [0.19, 0.9, 3.3, 5.0, 6.2], "optB88-vdW": [0.05, 0.8, 4.3, 5.9, 6.9], "RPBE": [0.15, 0.84, 4.0, 5.5, 6.6], "bonds_at_the_saddle": "C–H 1.68 Å", "log10_prefactor": 12.9}, {"step": "CHCC* + H* → CH2CC*", "times": "4", "rev-vdW-DF2": [-0.03, 0.8, 4.1, 5.7, 6.7], "r²SCAN+rVV10": [0.09, 0.86, 3.5, 5.1, 6.3], "optB88-vdW": [-0.1, 0.85, 3.6, 5.2, 6.3], "RPBE": [-0.39, 0.74, 4.8, 6.2, 7.2], "bonds_at_the_saddle": "C–H 1.62 Å", "log10_prefactor": 12.7}, {"step": "CH2CC* + H* → CH3CC*", "times": "4", "rev-vdW-DF2": [-0.12, 0.87, 3.2, 4.8, 5.9], "r²SCAN+rVV10": [-0.1, 0.9, 2.9, 4.5, 5.7], "optB88-vdW": [-0.16, 0.89, 3.1, 4.7, 5.8], "RPBE": [-0.19, 0.97, 2.2, 4.0, 5.2], "bonds_at_the_saddle": "C–H 1.59 Å", "log10_prefactor": 12.5}, {"step": "CH3CC* + H* → CH3CCH*", "times": "4", "rev-vdW-DF2": [-0.12, 0.87, 3.9, 5.5, 6.7], "r²SCAN+rVV10": [-0.15, 0.93, 3.2, 5.0, 6.2], "optB88-vdW": [-0.15, 0.88, 3.7, 5.4, 6.5], "RPBE": [-0.07, 0.88, 3.8, 5.5, 6.6], "bonds_at_the_saddle": "C–H 1.55 Å", "log10_prefactor": 13.2}, {"step": "CH3CCH* → CH3CCH(g)", "times": "4", "rev-vdW-DF2": [2.92, 2.92, -12.9, -7.6, -4.0], "r²SCAN+rVV10": [3.32, 3.32, -17.2, -11.2, -7.0], "optB88-vdW": [2.78, 2.78, -11.5, -6.4, -2.9], "RPBE": [1.99, 1.99, -3.0, 0.5, 3.0], "log10_prefactor": 18.0}]}]}, "competing_reactions": {"fastest_steps_of_each_reactant_and_ligand": {"Co(iPr-dad)2*": [{"step": "Co(iPr-dad)2* → Co(CH3CH(CH3)NCHCHNC(CH3)CH3)(iPr-dad)* + H*", "values": "as above"}, {"step": "Co(iPr-dad)2* → Co(iPr-dad)* + iPr-dad*", "note": "Its top is the highest of several saddles.", "rev-vdW-DF2": [-2.15, 0.95, 5.3, 6.9, 8.1], "r²SCAN+rVV10": [-2.1, 0.7, 3.2, 4.9], "optB88-vdW": [-1.92, 0.84, 6.4, 7.8, 8.9], "RPBE": [-2.43, 0.0, 13.0, 13.1, 13.1], "bonds_at_the_saddle": "Co–N 2.71 Å", "log10_prefactor": 15.3}, {"step": "Co(iPr-dad)2* → Co(iPr-dad)2(g)", "rev-vdW-DF2": [2.33, 2.33, -1.5, 2.8, 5.8], "r²SCAN+rVV10": [2.47, 2.47, -3.0, 1.5, 4.7], "optB88-vdW": [2.32, 2.32, -1.3, 2.9, 5.9], "RPBE": [-1.42, 0.0, 13.0, 13.1, 13.1], "log10_prefactor": 23.3}], "Al(CH3CH(CH2)CH3)3*": [{"step": "Al(CH3CH(CH2)CH3)3* → Al(CH3CH(CH2)CH3)2* + CH3CH(CH2)CH3*", "values": "as above"}, {"step": "Al(CH3CH(CH2)CH3)3* → Al(CH3CH(CH2)CH3)3(g)", "rev-vdW-DF2": [1.84, 1.84, -0.7, 2.8, 5.2], "r²SCAN+rVV10": [2.13, 2.13, -3.8, 0.2, 3.0], "optB88-vdW": [1.87, 1.87, -1.0, 2.5, 5.0], "RPBE": [-0.48, 0.0, 13.0, 13.1, 13.1], "log10_prefactor": 18.9}], "iPr-dad*": [{"step": "iPr-dad* → 2 CH3CH(CH3)NCH*", "rev-vdW-DF2": [-0.56, 0.33, 9.9, 10.5, 10.9], "r²SCAN+rVV10": [-0.73, 0.28, 10.5, 11.0, 11.4], "optB88-vdW": [-0.53, 0.36, 9.6, 10.2, 10.7], "RPBE": [-0.71, 0.34, 9.8, 10.4, 10.9], "bonds_at_the_saddle": "C–C 1.79 Å", "log10_prefactor": 13.4}, {"step": "iPr-dad* → CH3CH(CH3)NCHCHNC(CH3)CH3* + H*", "rev-vdW-DF2": [-0.17, 0.62, 7.2, 8.1, 8.8], "r²SCAN+rVV10": [-0.23, 0.59, 7.5, 8.4, 9.0], "optB88-vdW": [-0.04, 0.75, 5.8, 7.0, 7.9], "RPBE": [0.03, 0.81, 5.2, 6.5, 7.4], "bonds_at_the_saddle": "C–H 1.42 Å", "log10_prefactor": 13.6}, {"step": "iPr-dad* → iPr-dad(g)", "rev-vdW-DF2": [3.23, 3.23, -14.1, -8.1, -4.0], "r²SCAN+rVV10": [3.58, 3.58, -17.8, -11.2, -6.6], "optB88-vdW": [3.19, 3.19, -13.6, -7.8, -3.7], "RPBE": [0.92, 0.92, 10.6, 12.2, 13.1], "log10_prefactor": 20.3}], "CH3CH(CH2)CH3*": [{"step": "CH3CH(CH2)CH3* → CH3C(CH2)CH3* + H*", "values": "as above"}, {"step": "CH3CH(CH2)CH3* → CH3CH(CH)CH3* + H*", "rev-vdW-DF2": [-0.47, 0.25, 11.0, 11.3, 11.6], "r²SCAN+rVV10": [-0.59, 0.3, 10.5, 11.0, 11.3], "optB88-vdW": [-0.38, 0.29, 10.6, 11.0, 11.4], "RPBE": [-0.39, 0.28, 10.7, 11.1, 11.4], "bonds_at_the_saddle": "C–H 1.65 Å", "log10_prefactor": 13.6}]}, "the_precursor_alone": {"about": "One dose and purge of the precursor on the clean face at 400 °C, in rev-vdW-DF2's simulation.", "gases_given_off_less_taken_up_per_nm2": {"H2(g)": 12, "HCN(g)": 1.4, "Co(iPr-dad)2(g)": -0.78}, "left_on_each_nm2": {"CCC*": 3.0, "CN*": 1.7, "Co*": 0.24, "C*": 0.11, "C2*": 0.071}, "one_of_its_routes": "Co(iPr-dad)2(g) → Co(s) + 2 HCN(g) + 4 CCC* + 15 H2(g) + 2 CN*", "steps": [{"step": "Co(iPr-dad)2(g) → Co(iPr-dad)2*", "values": "as above"}, {"step": "Co(iPr-dad)2* → Co(CH3CH(CH3)NCHCHNC(CH3)CH3)(iPr-dad)* + H*", "values": "as above"}, {"step": "Co(CH3CH(CH3)NCHCHNC(CH3)CH3)(iPr-dad)* → Co(iPr-dad)* + CH3CH(CH3)NCHCHNC(CH3)CH3*", "values": "as above"}, {"step": "Co(iPr-dad)* → Co(CH3CH(CH3)NCHCHNC(CH3)CH3)* + H*", "values": "as above"}, {"step": "Co(CH3CH(CH3)NCHCHNC(CH3)CH3)* → Co* + CH3CH(CH3)NCHCHNC(CH3)CH3*", "values": "as above"}, {"step": "CH3CH(CH3)NCHCHNC(CH3)CH3* → CH3CH(CH3)NCHCHNC(CH2)CH3* + H*", "times": "2", "values": "as above"}, {"step": "CH3CH(CH3)NCHCHNC(CH2)CH3* → CH3CH(CH3)NCHCHNC(CH)CH3* + H*", "times": "2", "values": "as above"}, {"step": "CH3CH(CH3)NCHCHNC(CH)CH3* → CH3CH(CH3)NCCHNC(CH)CH3* + H*", "times": "2", "values": "as above"}, {"step": "CH3CH(CH3)NCCHNC(CH)CH3* → CH3CH(CH3)NCCHNC(C)CH3* + H*", "times": "2", "values": "as above"}, {"step": "CH3CH(CH3)NCCHNC(C)CH3* → CH3CH(CH3)NCCHN* + CH3CC*", "times": "2", "values": "as above"}, {"step": "CH3CH(CH3)NCCHN* → CH3C(CH3)NCCHN* + H*", "times": "2", "values": "as above"}, {"step": "CH3C(CH3)NCCHN* → CH3C(CH2)NCCHN* + H*", "times": "2", "values": "as above"}, {"step": "CH3C(CH2)NCCHN* → CH3C(CH)NCCHN* + H*", "times": "2", "values": "as above"}, {"step": "CH3C(CH)NCCHN* → CH3C(C)NCCHN* + H*", "times": "2", "values": "as above"}, {"step": "CH3C(C)NCCHN* → CH3C(C)NC* + HCN*", "times": "2", "values": "as above"}, {"step": "CH3C(C)NC* → CH3CC* + CN*", "times": "2", "values": "as above"}, {"step": "CH3CC* → CH2CC* + H*", "times": "4", "values": "as above"}, {"step": "CH2CC* → CHCC* + H*", "times": "4", "values": "as above"}, {"step": "CHCC* → CCC* + H*", "times": "4", "values": "as above"}, {"step": "HCN* → HCN(g)", "times": "2", "values": "as above"}, {"step": "2 H* → H2*, with no saddle by assumption", "times": "15", "values": "as above"}, {"step": "H2* → H2(g)", "times": "15", "values": "as above"}, {"step": "Co* → Co(s)", "values": "as above"}]}, "by_thermodynamics": {"about": "Each reactant's most favourable overall reaction by itself or with the film, whatever its rate, among the calculated solids and this network's gases, by rev-vdW-DF2's free energy at 300 °C.", "Co(iPr-dad)2": {"reaction": "4 CoAl(s) + Co(iPr-dad)2(g) → 4 AlN(s) + 5 Co(s) + 8 C(s) + 8 CH4(g)", "electronic energy, and free energy at 200, 300 and 400 °C with each gas at 1 bar, in eV": {"rev-vdW-DF2": [-12.35, -17.13, -17.98, -18.8], "r²SCAN+rVV10": [-13.73, -18.5, -19.35, -20.18], "optB88-vdW": [-13.22, -18.0, -18.84, -19.67], "RPBE": [-11.36, -16.14, -16.98, -17.81]}, "agreement": "The functionals agree on the sign at 300 °C, where they differ by up to 2.37 eV, or 13% of its mean size."}, "Al(CH3CH(CH2)CH3)3": {"reaction": "Al(CH3CH(CH2)CH3)3(g) → 1/4 Al4C3(s) + 9/2 C(s) + 27/4 CH4(g)", "electronic energy, and free energy at 200, 300 and 400 °C with each gas at 1 bar, in eV": {"rev-vdW-DF2": [-2.94, -6.81, -7.52, -8.21], "r²SCAN+rVV10": [-3.08, -6.95, -7.65, -8.34], "optB88-vdW": [-2.96, -6.83, -7.54, -8.23], "RPBE": [-3.07, -6.94, -7.64, -8.34]}, "agreement": "The functionals agree on the sign at 300 °C, where they differ by up to 0.13 eV, or 2% of its mean size."}}, "decomposition_in_the_gas": {"method": "Single points in Gaussian bases in our DFT code, on PBE0-D3(BJ) structures, for the single steps that a search with the learned potential OrbMol-v2 found likeliest. Saddles have transition-state theory's rates, and bonds that break without one a ceiling, from rejoining at every collision. The rates are for 10 Pa of the vapour in 100 Pa of N2, and are forward ones alone, so less is lost where the products rejoin. Surfaces, chains and routes of several steps aren't counted, and can be far faster. Against 5 measured rates of silanes' and aluminium alkyls' eliminations at high pressure, the rates were off by a mean factor of 18.1 in ωB97M-V, 19.8 in PBE0-D3(BJ) and 86.0 in r²SCAN-D4. As free-energy barriers, in ωB97M-V, 8 differences between them of over 0.2 eV (0.68 on average) were 29% off, and 100% had the right sign. So ωB97M-V missed our pass mark (tenfold, with differences under 50% off and 85% right in sign). No transition metal's rate was checked, nor the slowing at low pressure. These rates aren't in the simulation.", "Co(iPr-dad)2": {"fastest_at_400_°C": "Co(iPr-dad)2 → Co(CH3CH(CH3)NCHCHNCHCH3)(iPr-dad) + CH3", "doubts": ["The total lacks Co(iPr-dad)2 → Co(CH3CH(CH3)NCHCHNH)(iPr-dad) + CH3CHCH2, which has no rate but may be faster."], "log10 of a ceiling on the calculated channels' forward rate per second at 200, 300 and 400 °C": {"ωB97M-V": [-4.6, -0.4, 2.6], "PBE0-D3(BJ)": [-3.8, 0.3, 3.2], "r²SCAN-D4": [-2.3, 1.6, 4.3], "ωB97M(2)": [-4.8, -0.5, 2.5]}}, "Al(CH3CH(CH2)CH3)3": {"fastest_at_400_°C": "Al(CH3CH(CH2)CH3)3 → AlH(CH3CH(CH2)CH3)2 + CH3C(CH2)CH3", "doubts": ["Some of these results are doubtful; see the notes after them."], "log10 of the calculated channels' forward rate per second at 200, 300 and 400 °C": {"ωB97M-V": [1.4, 3.6, 5.1], "PBE0-D3(BJ)": [2.2, 4.3, 5.7], "r²SCAN-D4": [3.6, 5.4, 6.4], "ωB97M(2)": [1.1, 3.3, 4.9], "CCSD(T)": [1.1, 3.3, 4.9]}, "notes_on_the_results": {"doubts": ["This molecule is one of the check's. At 140 °C and high pressure, ωB97M-V's rate for single molecules is 280 times too fast."]}}}}, "simulated_growth": {"about": "Simulated every 25 °C. Growth is the metal's atoms a nm² in the last cycle, and counts from 0.15. It's unlimited, as in chemical vapour deposition, if it's over 30 or if a dose of the precursor by itself still deposits over a quarter as much after 200 to 1,900 s of it, on the shared steps, which lack any traps or routes that this cycle's add. That deposit may then still be changing, by tenfold or more. What one reactant deposits otherwise is named at about that share, and etching is a net loss of the metal. Such rates assume an endless supply of gas. Self-limited growth needn't be saturated, since the cycle may clear the residues that stop a reactant by itself. A window is where growth is self-limited, the metal's share of the deposit is within 9 at.% of the film's, the precursor doesn't go on depositing with its residues, and no foreign solid is named. One is named only if it's favoured at the end of every dose (in unlimited growth, of the precursor's), among the elements and the incomplete set of compounds, nearly all binary, that were calculated. The face also has to hold over one atom a nm² of each of its foreign elements, even if only in whole ligands, so a solid may be favoured within a window too. Of several, the one that gains most for each of its atoms is named, though another may be more stable. All four functionals put every checked deposition from a halide, a carbonyl or RuO4 too far uphill, by about half of its enthalpy's mean size, so a lack of growth, or etching, may be false even where they agree.", "doubt": "The precursor's carbon has no sink in the model's main runs, so any that stays shuts the face, and limits the growth by assumption. A lack of deposition by the precursor alone, or a window's upper end, is therefore no sign that it's stable. In the other limit, if its carbon can also become graphite with no barrier, which may be too easy, the precursor alone first goes on depositing at 475 °C in rev-vdW-DF2. Only bare C atoms and chains become graphite, so any other fragments can jam the face, and delay that by over 100 K.", "rev-vdW-DF2": {"outcomes": {"50 to 650 °C": "no growth of CoAl, with solid C favoured"}, "°C": [100, 150, 200, 250, 300, 350, 400], "Co in a cycle": [0, 0, 0, 0, 0, 0, 0], "Al in a cycle": [0, 0, 0, 0, 0, 0, 0], "Co from the precursor alone, with no sink for its carbon": [0, 0, 0, 0, 0, 0, 0], "Co from the precursor alone, if its residues can form solids, and its carbon graphite, with no barrier": [0, 0, 0, 0, 0, 0.011, 0.046], "still_changing_in_the_last_cycle": "125 and 175 °C", "C left in broken ligands by its first dose": [16, 15], "at_400_°C_where_the_cycles_give_no_growth": {"left_on_each_nm2": {"Al*": 0.28}, "most_limiting_step": "Al(CH3CH(CH2)CH3)* + H* → Al* + CH3CH(CH3)CH3*, in the dose and purge of Al(CH3CH(CH2)CH3)3. Its barrier on the bare face is 1.88 eV. Made ten times faster both ways, it raises the growth a few cycles later from 1.2e-06 to 5.1e-06, the most of 1 tried that pile up no residue. Over the last 20 of 200 more cycles the mean growth is 1.5e-06 with that haste, and 4.3e-07 without."}}, "r²SCAN+rVV10": {"outcomes": {"50 to 650 °C": "no growth of CoAl, with solid C favoured"}, "°C": [100, 150, 200, 250, 300, 350, 400], "Co in a cycle": [0, 0, 0, 0, 0, 0, 0], "Al in a cycle": [0, 0, 0.013, 0, 0, 0, 0], "Co from the precursor alone, with no sink for its carbon": [0, 0.0096, 0, 0, 0, 0, 0], "Co from the precursor alone, if its residues can form solids, and its carbon graphite, with no barrier": [0, 0.012, 0, 0, 0, 0, 0], "still_changing_in_the_last_cycle": "225 °C", "C left in broken ligands by its first dose": [15, 15, 12]}, "optB88-vdW": {"outcomes": {"50 to 650 °C": "no growth of CoAl, with solid C favoured"}, "°C": [100, 150, 200, 250, 300, 350, 400], "Co in a cycle": [0, 0, 0, 0, 0, 0, 0], "Al in a cycle": [0, 0, 0, 0, 0, 0, 0], "Co from the precursor alone, with no sink for its carbon": [0, 0, 0, 0, 0, 0, 0], "Co from the precursor alone, if its residues can form solids, and its carbon graphite, with no barrier": [0, 0, 0, 0, 0, 0.025, 0.12], "C left in broken ligands by its first dose": [15, 16, 16], "at_400_°C_where_the_cycles_give_no_growth": {"left_on_each_nm2": {"Co*": 0.14}, "most_limiting_step": "None was confirmed. Making Al(CH3CH(CH2)CH3)* → Al* + CH3CH(CH2)CH3* ten times faster both ways raises the growth a few cycles later from 0.00013 to 0.00052, the most of 14 tried that pile up no residue, but that gain fades. Over the last 20 of 200 more cycles the mean growth is 6.7e-05 with that haste, and 4.8e-05 without. No other step was followed so long."}}, "RPBE": {"outcomes": {"50 to 375 °C": "no growth of CoAl", "400 to 650 °C": "no growth of CoAl, with solid C favoured"}, "°C": [100, 150, 200, 250, 300, 350, 400], "Co in a cycle": [0, 0, 0, 0, 0, 0, 0], "Al in a cycle": [0, 0, 0, 0, 0, 0, 0], "Co from the precursor alone, with no sink for its carbon": [0, 0, 0, 0, 0, 0, 0], "Co from the precursor alone, if its residues can form solids, and its carbon graphite, with no barrier": [0, 0, 0, 0, 0, 0, 0], "C left in broken ligands by its first dose": [0, 0, 0, 0, 0, 0, 0], "at_400_°C_where_the_cycles_give_no_growth": {"left_on_each_nm2": {"C*": 1.0, "Al*": 0.1}, "most_limiting_step": "The face is still slowly filling with C, of which the doses remove less than they bring."}}, "rev-vdW-DF2, if every adsorbate crowds every other": {"50 to 650 °C": "no growth of CoAl, with solid C favoured"}}, "one_simulated_cycle": {"about": "Cycle 100 of rev-vdW-DF2's simulation at 400 °C, on each nm². Only the largest amounts are given.", "doses": [{"dose": "Co(iPr-dad)2", "gases_given_off_less_taken_up": {}, "left_after_its_purge": {"CCC*": 5.4, "Al(CH3CH(CH2)CH3)*": 3.2, "Al*": 0.28}, "change_in_solids": {}}, {"dose": "Al(CH3CH(CH2)CH3)3", "gases_given_off_less_taken_up": {}, "left_after_its_purge": {"CCC*": 5.4, "Al(CH3CH(CH2)CH3)*": 3.2, "Al*": 0.28}, "change_in_solids": {}}]}, "simulated_window_up_to_400_°C": {"rev-vdW-DF2": "none", "r²SCAN+rVV10": "none", "optB88-vdW": "none", "RPBE": "none", "agreement": "No functional has one.", "rev-vdW-DF2, if every adsorbate crowds every other": "none"}}